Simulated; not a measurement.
{"formula": "CaLaGe3", "space_group": "Cmcm", "property": "optical response and colour of a metal", "method": {"name": "r²SCAN", "program": "dft", "known_error": "In our tests on 21 metals, its reflectance near 633 nm missed the measured one by 4 percentage points in the median, but by 19 to 28 in copper, TiN and AuAl₂, and in an earlier test by 38 in VN."}, "notes": ["The spectrum is that of independent particles, without local fields or spin–orbit coupling. The free electrons' damping isn't calculated, but taken as 0.1 eV. The transitions between bands are smeared by 0.1 eV, and their lifetimes, which would smooth peaks and dips, are left out.", "A reflectance is a flat surface's at normal incidence, and the colour is that of its mirror reflection in daylight. They and ε are means over polarisations. The film is free-standing and has that mean ε, and the sunlight is AM1.5G. The sphere is far smaller than the wavelength, and a value for a range is a mean over photon energy. The dip is the lowest clear local minimum from 390 to 750 nm, and its place is only rough.", "r²SCAN misplaces the f levels of La, so the transitions from or to them are unreliable.", "The lowest plasmon is taken as the first energy at which ε₁ rises through zero with an ε₂ under 2, or under 5 if that zero is sharp. The strongest peak of energy loss can lie far higher. Over 8 eV ε₁ often grazes zero, so the plasmon can be many eV wide, and another zero could have counted. Its energy hasn't been tested against measurement."], "structure": {"cell": {"a": 4.443, "b": 27.23, "c": 4.035}, "sites": [["Ca", "4c", 0, 0.2037, 0.25], ["La", "4c", 0, 0.9254, 0.25], ["Ge", "4c", 0, 0.3178, 0.25], ["Ge", "4c", 0, 0.5273, 0.25], ["Ge", "4c", 0, 0.6249, 0.25]], "relaxed_in": "r²SCAN", "starting_structure": "a calculated one from the Alexandria database"}, "values": {"unscreened_plasma_energy_of_free_electrons_eV": 2.98, "least_unscreened_plasma_energy_over_polarisations_eV": 2.18, "polarisation_of_plasmon_and_onset": "along c", "lowest_plasmon_eV": 13.6, "interband_onset_eV": null, "reflectance_percent": {"450 nm": 44, "550 nm": 44, "633 nm": 47, "650 nm": 49}, "permittivity_at_633_nm": {"ε1": -2.9, "ε2": 14}, "dip_in_reflectance": {"wavelength_nm": 570, "reflectance_percent": 43}, "interband_ε2": {"0.5 eV": 49, "0.75 eV": 31, "1 eV": 28, "1.25 eV": 24, "1.5 eV": 23, "2 eV": 13, "3 eV": 15, "5 eV": 8.3}, "plasmonic_quality_−ε1/ε2_at_633_nm": 0.2, "colour_CIELAB": {"L*": 72, "a*": 2, "b*": -1, "C*": 2}, "sunlight_absorbed_by_an_opaque_piece_percent": 48, "daylight_through_a_10_nm_film_percent": 33, "width_of_hyperbolic_range_eV": 0.0, "absorption_of_a_small_sphere_in_water_um2_per_um3": {"400 to 700 nm": 14, "700 to 1350 nm": 6.9}, "mean_interband_ε2_from_800_to_2500_nm": 28}, "ground_state": {"method": "r²SCAN", "program": "dft", "energy_above_hull_meV_per_atom": 46, "magnetic_order": "none"}, "notes_on_the_results": {"notes": ["The free electrons' plasma energy is 2.98 eV (2.6 along a, 2.2 along b and 3.9 along c). The plasmon is given for light polarised along c, where the crystal conducts best. That polarisation's ε₁ first rises through zero at 1.13 eV, but with an ε₂ of 23 that is too damped to count as a plasmon. The lowest zero that is sharp, or has little loss, is the plasmon at 13.60 eV.", "For light polarised along c, the ε₂ of the transitions between bands is already over 1 at 0.3 eV, the lowest energy that is looked at, so no onset is given. A clear window, in which it stays under 1 just above the plasmon, is looked for only where the plasmon lies under 5 eV.", "At 633 nm, by axis, ε is 3.0 + 6.2i along a, −13 + 23i along b and 0.91 + 14i along c. Depending on the polarisation, it reflects 28% along a, 68% along b and 47% along c, a contrast of 40 points.", "The absorption of a small sphere of it in water has no strong, clear peak between 0.5 and 5 eV, but rises to 63 μm² per μm³ by 5 eV. The sphere's plasmon needs ε₁ near −3.5 and a small ε₂.", "From 1.53 eV to 2.92 eV, ε₁ is negative for one polarisation and positive for another, and that is the widest of several such stretches. But to count as hyperbolic it has to be larger in size than ε₂ in both, and no such range is 0.05 eV wide. Within that stretch it comes nearest at 1.98 eV, where ε is 3.4 + 6.1i along a, −12 + 21i along b and 1.3 + 14i along c."]}, "run_times": {"this_property": ["r²SCAN single point with independent-particle optics (10 atoms, 240 k-points, 167 bands, k·p interpolation between the k-points): 2.9 min on 4 vCPUs (AMD EPYC)."]}}